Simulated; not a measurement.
{"formula": "MnOSe", "space_group": "Pnma", "property": "Bader charges", "method": {"name": "r²SCAN+rVV10, with Bader's analysis of the density", "program": "our DFT code", "known_error": "In our tests on over 100 crystals, our DFT code's and VASP's mean charges of an element differed by 0.01 e in the median, and by about 0.3 e at most, in perchlorates, where our DFT code's match a calculation with all the electrons."}, "notes": ["A Bader charge is not an oxidation state: in a salt it's usually smaller, and in an alloy it also counts how the atoms share the space.", "Our own script averages the atoms' charges, and gives any maximum of the density on a bond between two like atoms of a non-metal or metalloid to those atoms.", "The remaining notes are on the crystal's structure and ground state.", "Without a U, the gap in r²SCAN+rVV10 of a compound with moments on an open d shell can be several times too narrow.", "r²SCAN+rVV10 can choose the wrong magnetic order, or give one to a crystal that really has none."], "caution": "The crystal's structure or ground state is in some doubt; see the notes after the results.", "structure": {"cell": {"a": 5.494, "b": 3.168, "c": 10.77}, "sites": [["Mn", "4c", 0.2161, 0.25, 0.0003], ["O", "4c", 0.4161, 0.25, 0.5848], ["Se", "4c", 0.0784, 0.25, 0.3641]], "relaxed_in": "r²SCAN+rVV10", "starting_structure": "a calculated one from the Alexandria database"}, "values": {"mean_charges_e": {"Mn": 1.53, "O": -1.08, "Se": -0.45}, "mean_basin_volumes_Å3": {"Mn": 8.4, "O": 12.8, "Se": 25.6}}, "ground_state": {"method": "r²SCAN+rVV10", "program": "our DFT code", "energy_above_hull_meV_per_atom": 141, "magnetic_order": "antiferromagnetic"}, "notes_on_the_results": {"notes": ["The remaining notes are on the crystal's structure and ground state.", "In its magnetic order, a distortion strains the crystal by up to 0.3%, which is averaged out in the structure that is given."]}, "run_times": {"this_property": ["Our DFT code, r²SCAN+rVV10 single point with Bader charges (24 atoms, 108 k-points, spin-polarised): 66 s on 16 vCPUs (AMD EPYC)."]}}